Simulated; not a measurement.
{"formula": "CdSnAsP", "space_group": "R3m", "property": "Bader charges", "method": {"name": "r²SCAN+rVV10, with Bader's analysis of the density", "program": "our DFT code", "known_error": "In our tests on over 100 crystals, our DFT code's and VASP's mean charges of an element differed by 0.01 e in the median, and by about 0.3 e at most, in perchlorates, where our DFT code's match a calculation with all the electrons."}, "notes": ["A Bader charge is not an oxidation state: in a salt it's usually smaller, and in an alloy it also counts how the atoms share the space.", "Our own script averages the atoms' charges, and gives any maximum of the density on a bond between two like atoms of a non-metal or metalloid to those atoms.", "Electrons between the atoms, as in an electride, count as an atom's unless the density has a maximum there.", "The values leave out spin–orbit coupling."], "caution": "The crystal's structure or ground state is in some doubt; see the notes after the results.", "values": {"mean_charges_e": {"Cd": 0.6, "Sn": 0.85, "As": -0.65, "P": -0.8}, "mean_basin_volumes_Å3": {"Cd": 22.0, "Sn": 24.8, "As": 32.1, "P": 28.1}}, "structure": {"cell": {"a": 4.238, "c": 20.658}, "sites": [["Cd", "3a", 0, 0, 0], ["Sn", "3a", 0, 0, 0.4784], ["As", "3a", 0, 0, 0.8662], ["P", "3a", 0, 0, 0.3597]], "relaxed_in": "r²SCAN+rVV10", "starting_structure": "a calculated one from the Alexandria database"}, "ground_state": {"method": "r²SCAN+rVV10", "program": "our DFT code", "energy_above_hull_meV_per_atom": 48, "magnetic_order": "none"}, "notes_on_the_results": {"notes": ["The remaining notes are on the crystal's structure and ground state.", "Another structure of this formula, one from OQMD in space group Cc, lies 46 meV per atom below the crystal.", "The ground state's bands, in r²SCAN+rVV10, touch or overlap only slightly, and that functional can close a real gap."]}, "run_times": {"this_property": ["Our DFT code, r²SCAN+rVV10 single point with Bader charges (4 atoms, 2,048 k-points): 29 s on 4 vCPUs (AMD EPYC)."]}}